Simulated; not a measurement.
{"formula": "Ag2CuSiS4", "space_group": "I-4", "property": "relaxed structure and formation energy", "method": {"name": "r²SCAN", "program": "dft", "known_error": "On compounds other than oxides and halides in our tests, it missed measured formation enthalpies by 0.06 eV per atom and volumes by 1.6% on average. Its competing phases and elements may have used any of our builds. Put on one zero, their energies agreed within 0.13 meV per atom in nine of ten, but about one magnetic run in fifty ended in another state."}, "notes": ["A learned potential took the relaxation's first steps, and DFT finished it. No distortion of lower symmetry was looked for, except any that an order of spins or orbitals brings, so the crystal may be unstable against one.", "The hull is built from a list of measured and predicted phases of these elements, in the same method. Most of those were relaxed by a learned potential and then loosely by DFT, which in a few left the potential's cell as it was.", "In our tests the cohesive energies of 22 transition metals missed by 0.4 eV per atom on average, and a compound carries its elements' errors in proportion.", "The states at the Fermi level are averaged over about 0.1 eV.", "A label such as Ag1 counts that element's sites, in the structure's order.", "The formation energy is relative to fcc Ag, fcc Cu, diamond Si and orthorhombic S₈.", "Our list of phases has no other structure of this formula, so none was compared."], "caution": "Some of these results are doubtful; see the notes after them.", "structure": {"cell": {"a": 5.592, "c": 10.31}, "sites": [["Ag", "2a", 0, 0, 0], ["Ag", "2c", 0, 0.5, 0.25], ["Cu", "2b", 0, 0, 0.5], ["Si", "2d", 0, 0.5, 0.75], ["S", "8g", 0.201, 0.2626, 0.6296]], "relaxed_in": "r²SCAN", "before_relaxation": {"source": "a calculated one from the Alexandria database", "space_group": "I-4", "cell": {"a": 5.616, "c": 10.48}, "sites": [["Ag", "2a", 0, 0, 0], ["Ag", "2c", 0, 0.5, 0.25], ["Cu", "2b", 0, 0, 0.5], ["Si", "2d", 0, 0.5, 0.75], ["S", "8g", 0.2016, 0.2628, 0.6299]]}}, "values": {"formation_energy_eV_per_atom": -0.421, "energy_above_hull_meV_per_atom": 17, "cohesive_energy_eV_per_atom": 3.69, "band_gap_eV": 0.0, "states_at_fermi_level_per_eV_per_atom": 0.65, "unenhanced_sommerfeld_coefficient_mJ_per_K2_per_mol_of_atoms": 1.54, "density_g_per_cm3": 4.49, "volume_Å3_per_atom": 20.15, "magnetic_order": "ferromagnetic", "kind_of_order_is_decided_in_this_method": true, "net_moment_μB_per_formula_unit": 0.92, "dimensions_of_bonding": 3, "is_polar": false, "nearest_neighbours_Å": {"Si–S": 2.14, "Cu–S": 2.28, "Ag–S": 2.52}, "neighbours": {"Ag1": "4 S at 2.52 Å [AgS₄ tetrahedron, angles 106 to 116°]", "Ag2": "4 S at 2.55 Å [AgS₄ tetrahedron, angles 104 to 122°]", "Cu": "4 S at 2.28 Å [CuS₄ tetrahedron]", "Si": "4 S at 2.14 Å [SiS₄ tetrahedron]", "S": "1 Si at 2.14 Å, 1 Cu at 2.28 Å and 2 Ag at 2.52 and 2.55 Å"}, "shortest_distances_of_other_pairs_Å": {"Ag–Ag": 3.8, "Ag–Cu": 3.8, "Ag–Si": 3.8, "Cu–Si": 3.8}, "lowest_mixture_of_other_formulas": [{"formula": "Ag10Si3S11", "space_group": "P-1", "share_of_atoms": 0.6, "formation_energy_eV_per_atom": -0.4, "structure_is_from": "the Materials Project"}, {"formula": "Cu3SiS4", "space_group": "I-42m", "share_of_atoms": 0.333, "formation_energy_eV_per_atom": -0.536, "structure_is_from": "Alexandria"}, {"formula": "S", "share_of_atoms": 0.042}, {"formula": "SiS2", "space_group": "Ibam", "share_of_atoms": 0.025, "formation_energy_eV_per_atom": -0.759, "structure_is_from": "the Materials Project"}], "energy_above_that_mixture_meV_per_atom": 17}, "notes_on_the_results": {"notes": ["Through its 4 S, each Ag shares corners with 4 Ag (Ag–S–Ag 97°), 4 Cu and 4 Si. Through its 4 S, Cu shares corners with 8 Ag and 4 Si. Through its 4 S, Si shares corners with 8 Ag and 4 Cu.", "DFT often gives a metal weak moments that the real one lacks, so this one's may not be real."]}, "run_times": {"relaxation_and_ground_state": ["The learned potential PET-MAD, first guess at the structure, which DFT may not use (8 atoms): 14 s on 4 vCPUs (Intel Xeon).", "r²SCAN single point, 11 runs (8 atoms): from 11 s (200 k-points, light settings) to 25 s (600 k-points) on 4 vCPUs (AMD EPYC), summing to 3.2 min.", "r²SCAN single point, 3 runs (spin-polarised): from 16 s (8 atoms, 600 k-points) to 23 s (16 atoms, 128 k-points, light settings) on 16 vCPUs (AMD EPYC), summing to 56 s.", "r²SCAN relaxation (8 atoms, 245 k-points, spin-polarised, 4 steps): 11 s on 16 vCPUs (AMD EPYC).", "r²SCAN single point with band energies, 3 runs (8 atoms, 600 k-points, spin-polarised): from 15 s (bands at 15 k-points) to 29 s (bands at 242 k-points) on 16 vCPUs (AMD EPYC), summing to 61 s.", "Together these used 48 vCPU-minutes."]}}